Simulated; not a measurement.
{"formula": "Y5MgAu4", "space_group": "P4/mmm", "property": "Bader charges", "method": {"name": "r²SCAN, with Bader's analysis of the density", "program": "our DFT code", "known_error": "In our tests on over 100 crystals, our DFT code's and VASP's mean charges of an element differed by 0.01 e in the median, and by about 0.3 e at most, in perchlorates, where our DFT code's match a calculation with all the electrons."}, "notes": ["Sites are numbered by element in the order of the structure's list, and are given only where an element's atoms differ by 0.05 e or more.", "A Bader charge is not an oxidation state: in a salt it's usually smaller, and in an alloy it also counts how the atoms share the space.", "Our own script averages the atoms' charges, and gives any maximum of the density on a bond between two like atoms of a non-metal or metalloid to those atoms.", "Electrons between the atoms, as in an electride, count as an atom's unless the density has a maximum there.", "The values leave out spin–orbit coupling."], "values": {"mean_charges_e": {"Y": 1.61, "Mg": -0.59, "Au": -1.87}, "charges_of_unlike_sites_e": {"Y1": 1.73, "Y2": 1.73, "Y3": 1.43, "Au1": -1.77, "Au2": -1.97}, "mean_basin_volumes_Å3": {"Y": 17.0, "Mg": 27.7, "Au": 31.8}}, "structure": {"cell": {"a": 3.618, "c": 18.327}, "sites": [["Y", "1a", 0, 0, 0], ["Y", "2g", 0, 0, 0.1929], ["Y", "2g", 0, 0, 0.3844], ["Mg", "1d", 0.5, 0.5, 0.5], ["Au", "2h", 0.5, 0.5, 0.0968], ["Au", "2h", 0.5, 0.5, 0.2954]], "relaxed_in": "r²SCAN", "starting_structure": "a calculated one from the Alexandria database"}, "ground_state": {"method": "r²SCAN", "program": "our DFT code", "energy_above_hull_meV_per_atom": 62, "magnetic_order": "none"}, "run_times": {"this_property": ["Our DFT code, r²SCAN single point with Bader charges (10 atoms, 392 k-points): 31 s on 4 vCPUs (AMD EPYC)."]}}